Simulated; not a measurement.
{"step": "CCHCHCHC* → CHCHC* + CHC*", "face": "Al₃Ta(110)", "about": "Part of a network of reactions for the thermal atomic layer deposition of Al3Ta on itself. The slab was cut from the crystal at rev-vdW-DF2's lattice (a = 3.846, c = 8.550 Å), and is 8.1 Å thick, with its lowest 57% of atoms held and Al outermost. In rev-vdW-DF2 it had the lowest surface energy of 23 endings of 9 low-index faces that aren't polar, each in its smallest cell, at chemical potentials midway between those of the film's equilibria with its two neighbouring solids. In rev-vdW-DF2's tests of this slab with Cl, CO and an adatom, a finer k-mesh than the energies' moved an energy of adsorption by up to 0.01 eV (0.7%), a wider cell (where the site was the same) by 0.01 eV (0.6%), and more held layers by 0.04 eV (2.3%), where the percentages are of those energies' mean size.", "method": "Plane-wave PAW DFT in our DFT code. rev-vdW-DF2 made the structures and vibrations, from starts that learned potentials proposed, and r²SCAN+rVV10, optB88-vdW and RPBE are single points on those structures. optB88-vdW is close kin to rev-vdW-DF2, so their agreement shows little, and RPBE has no dispersion, so it binds large fragments too weakly. A star marks what is adsorbed. Each fragment is alone in its cell on a clean face, where a film that grows is crowded and rough. Energies are electronic, with no zero-point energy unless they say so. The slab is Al66Ta18, with its lowest 48 atoms held, in a cell of 1.40 nm² by 25 Å, with a dipole correction. Its k-mesh is 2×2 shifted for structures and 3×3 for energies, which are extrapolated from a Gaussian smearing of 0.2 eV. Each energy had a search for lower electronic states. rev-vdW-DF2's also tested for a magnet, and the other methods have spin only where it found one. Wavenumbers are with the slab held still, so by the reduced mass the stretch of a bond to one of its atoms is too low, by up to about half where that atom is much the lighter. Reactants and products are each at their lowest found, and apart, from runs that aren't among those timed here. Atoms count as bonded within 1.22 times the sum of their covalent radii plus 0.1 Å, and hollows of different stacking aren't told apart.", "search": "The learned potential PET-MAD began 18 scans and 40 guesses with the bonds half made, and refined the lowest, which it also tried at 24 other places. Another learned potential climbed from 32 copies of the lowest tops. DFT tried 3 of the lowest paths, and a lower one may exist. Moves between sites and conformers are taken to be faster than the step. One calculator jumped between all these structures, which is the likely cause of any warning on its trajectory's energy.", "known_errors": ["Against 15 barriers of small molecules on Ru, Rh, Ir and NiAl, derived from measurements (three are those of functionals that match molecular beams, one of them RPBE), the mean absolute error was 0.41 eV (46% of the mean size) in rev-vdW-DF2, 0.50 (55%) in r²SCAN+rVV10, 0.35 (39%) in optB88-vdW and 0.16 (18%) in RPBE. On average rev-vdW-DF2 put the 7 from the gas 0.56 eV (77%) too low, the 5 splittings on the surface 0.29 eV (31%) too low and the 3 recombinations 0.28 eV (22%) too high. In rev-vdW-DF2, 29 differences between them of over 0.2 eV (0.87 on average) were 58% off, and 86% had the right sign. So rev-vdW-DF2 missed our pass mark (0.2 eV and 25%, with differences under 50% off and 85% right in sign). RPBE met it. Trends between faces are barely tested. No measured case had a halogen, a precursor or a large ligand, or was on Mo or a silicide.", "A random 162 steps were searched again on PET-MAD alone, about three times as hard and from another seed. In rev-vdW-DF2 its top was over 0.1 eV lower (about 14% of a typical barrier) in 24, and that much higher in 11. Only 10 of the lower ones were converged saddles that lead to the products, and those were at most 0.5 eV lower.", "As a test of the program alone, VASP made r²SCAN+rVV10 single points on the same structures for 1099 steps of smaller fragments without spin. Its barriers differed from our DFT code's by a mean 0.004 eV (0.6% of their mean size), and by at most 0.03."], "outcome": "The top is a saddle that was converged on DFT's forces, with a negative curvature along its mode. DFT relaxations from its two sides gave the structures before and after it. Those could stop at 0.05 eV/Å, so either may be a shelf and no true minimum.", "top_above_the_reactants_eV": {"rev-vdW-DF2": 1.53, "r²SCAN+rVV10": 1.72, "optB88-vdW": 1.54, "RPBE": 1.76, "range": "0.23 eV, 14% of their mean size (0.19 eV without RPBE)"}, "reaction_energy_eV": {"rev-vdW-DF2": 0.45, "r²SCAN+rVV10": 0.5, "optB88-vdW": 0.49, "RPBE": 0.51, "range": "0.06 eV, 12% of their mean size (0.05 eV without RPBE)", "signs": "agree"}, "rates": {"about": "By transition-state theory, at kT/h over the highest in free energy of the top and the two sides, with no tunnelling, diffusion or count of equivalent paths. Where two fragments meet, a constant is per site, and is to be multiplied by both coverages. The adsorbate's atoms vibrate harmonically on a rigid slab, with imaginary modes and those under 50 cm⁻¹ raised to that, which understates the entropy of what is loosely bound.", "°C": [200, 300, 400], "forward": {"rev-vdW-DF2_zero_point_change_to_the_top_eV": -0.14, "rev-vdW-DF2_prefactor_over_the_top_at_300_°C_per_s": "4.1e+12", "log10_rate_constant_per_s": {"rev-vdW-DF2": [-2.3, 0.4, 2.3], "r²SCAN+rVV10": [-4.3, -1.3, 0.9], "optB88-vdW": [-2.4, 0.3, 2.2], "RPBE": [-4.7, -1.6, 0.6], "range": [2.4, 2.0, 1.7], "range_without_RPBE": [2.0, 1.7, 1.4]}}, "backward": {"rev-vdW-DF2_zero_point_change_to_the_top_eV": -0.02, "rev-vdW-DF2_prefactor_over_the_top_at_300_°C_per_s": "8.3e+12", "log10_rate_constant_per_s": {"rev-vdW-DF2": [1.6, 3.6, 5.0], "r²SCAN+rVV10": [0.0, 2.3, 3.9], "optB88-vdW": [1.9, 3.8, 5.2], "RPBE": [-0.2, 2.1, 3.7], "range": [2.1, 1.7, 1.5], "range_without_RPBE": [1.9, 1.5, 1.3]}}}, "in_rev-vdW-DF2": {"apart": {"CCHCHCHC*": "C to 2 Al and 1 Ta (×2)", "CHC*": "C to 2 Al and 1 Ta; C to 2 Al", "CHCHC*": "C to 2 Al and 1 Ta; C to 2 Al"}, "along_the_path": {"before": {"eV_against_the_top_on_the_structures_mesh": -0.83, "parting_C2–C4_Å": 1.53, "bonded": "C to 3 Al and 1 Ta; C to 1 Al (×3); C to 2 Al and 1 Ta"}, "top": {"eV_against_the_top_on_the_structures_mesh": 0.0, "parting_C2–C4_Å": 2.33, "bonded": "C to 3 Al and 1 Ta; C to 1 Al (×2); C to 2 Al and 1 Ta"}, "after": {"eV_against_the_top_on_the_structures_mesh": -0.96, "parting_C2–C4_Å": 5.28, "bonded": "C to 3 Al and 1 Ta; C to 2 Al and 1 Ta (×2); C to 2 Al"}}, "at_the_top": {"bonds_to_the_slab_Å": {"C1–Al(s)": [2.01, 2.09, 2.47], "C1–Ta(s)": [2.21], "C2–Al(s)": [2.01], "C4–Al(s)": [1.99], "C8–Al(s)": [2.0, 2.05], "C8–Ta(s)": [2.22]}, "own_bonds_Å": {"C1–C2": 1.4, "C2–H3": 1.1, "C4–H5": 1.1, "C4–C6": 1.41, "C6–H7": 1.1, "C6–C8": 1.43}, "bader_charge_e": -4.42, "bader_charges_e": {"C1": -1.59, "C2": -0.59, "H3": 0.06, "C4": -0.67, "H5": 0.01, "C6": -0.02, "H7": 0.01, "C8": -1.62}, "work_function_eV": {"clean": 4.01, "with_it": 4.02}, "d_band_centre_of_the_bonded_atoms_when_clean_eV": 0.47, "largest_move_of_a_slab_atom_Å": 0.3, "wavenumbers_cm-1": "229i 186 245 259 329 351 381 435 453 469 485 646 738 776 915 991 1037 1152 1182 1239 1331 2943 3009 3020", "structure_Å": "C1 0.00 0.00 0.28; C2 -0.24 -0.87 1.36; H3 -0.14 -0.56 2.41; C4 -2.48 -1.18 1.91; H5 -2.18 -1.56 2.90; C6 -3.11 0.08 1.90; H7 -3.16 0.63 2.85; C8 -3.64 0.70 0.73; Ta(s) 1.58 -0.16 -1.24; Al(s) -1.21 -0.26 -1.30; Al(s) 0.34 2.05 0.10; Al(s) 0.29 -2.46 0.25; Al(s) -2.53 -2.25 0.23; Ta(s) -3.88 -0.16 -1.30; Al(s) -5.16 1.94 0.13; Al(s) -2.34 2.08 0.07"}}, "run_times": ["a search for a fragment's poses with the learned potential PET-MAD (92 atoms): 762 s on 16 vCPUs (AMD EPYC).", "a search for a step's saddles with the learned potential PET-MAD (92 atoms): 1,479 s on 16 vCPUs (AMD EPYC).", "rev-vdW-DF2 search for a saddle and its ends in our DFT code, with the learned potential PET-MAD choosing the steps, 2 runs (92 atoms): 620 to 1,182 s each on 16 vCPUs (AMD EPYC, Intel Xeon).", "rev-vdW-DF2 relaxation of a slab in our DFT code (84 atoms): 35 s on 16 vCPUs (AMD EPYC).", "rev-vdW-DF2 single point on a slab in our DFT code, with a search for lower electronic states, 3 runs (84 to 92 atoms): 18 to 960 s each on 16 vCPUs (AMD EPYC, Intel Xeon).", "r²SCAN+rVV10 single point on a slab in our DFT code, with a search for lower electronic states, 2 runs (84 to 92 atoms): 126 to 128 s each on 16 vCPUs (AMD EPYC).", "optB88-vdW single point on a slab in our DFT code, with a search for lower electronic states, 2 runs (84 to 92 atoms): 29 to 90 s each on 16 vCPUs (AMD EPYC, Intel Xeon).", "RPBE single point on a slab in our DFT code, with a search for lower electronic states, 2 runs (84 to 92 atoms): 28 to 75 s each on 16 vCPUs (AMD EPYC, Intel Xeon).", "searches for saddles and their ends with a learned potential, and not DFT (92 atoms): 26 s on one shared H100.", "rev-vdW-DF2 force constants of an adsorbate by finite differences in our DFT code, 2 runs (92 atoms): 352 to 1,453 s each on 16 vCPUs (AMD EPYC, Intel Xeon)."]}